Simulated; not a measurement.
{"formula": "Mg2FeTeO6", "space_group": "P1", "property": "a calculation that gave no result", "of": {"calculation": "a slab", "settings": {"faces": 3, "most_electrons": 3000, "hybrid_electrons": 1650, "states": true, "thickness": 12, "hybrid": true}, "face": "(1 -1 1)"}, "method": {"name": "a slab, for the crystal as relaxed in r²SCAN+U (U = 2.5 eV on Fe)", "program": "dft"}, "notes": ["Those differ slightly, which adds to the error of any difference between the runs, and can by itself fail a check.", "The remaining notes are on the crystal's structure and ground state.", "In our tests on oxides, the gap in r²SCAN with a U missed measured ones by 0.5 eV on average, and was about as often too wide as too narrow.", "r²SCAN+U can choose the wrong magnetic order, or give one to a crystal that really has none."], "structure": {"cell": {"a": 5.156, "b": 5.18, "c": 5.507, "alpha": 117.1, "beta": 91.07, "gamma": 119.43}, "sites": [["Mg", "1a", 0, 0, 0], ["Mg", "1a", 0.4911, 0.9807, 0.4755], ["Fe", "1a", 0.2818, 0.5599, 0.8455], ["Te", "1a", 0.7951, 0.5859, 0.3857], ["O", "1a", 0.0569, 0.4746, 0.1795], ["O", "1a", 0.1736, 0.0466, 0.6515], ["O", "1a", 0.4223, 0.1193, 0.1815], ["O", "1a", 0.5995, 0.7678, 0.6544], ["O", "1a", 0.6901, 0.7505, 0.1725], ["O", "1a", 0.8855, 0.472, 0.6578]], "relaxed_in": "r²SCAN+U (U = 2.5 eV on Fe)", "starting_structure": "a calculated one from the Alexandria database"}, "ground_state": {"method": "r²SCAN+U", "program": "dft", "energy_above_hull_meV_per_atom": 61, "magnetic_order": "antiferromagnetic"}, "notes_on_the_results": {"notes": ["The slab of (1 -1 1) gave no values. A run needed more time or memory than it was given."]}, "run_times": {"this_calculation": ["The learned potential PET-OMat, first guess at the structure, which DFT may not use (20 atoms): 10 s on 4 vCPUs (Intel Xeon).", "The learned potential PET-OMat, screening and relaxations of candidate slabs, 5 runs: from 58 s (at most 96 atoms, 1 face) to 6.3 min (at most 96 atoms, 12 faces) on 16 vCPUs, summing to 15 min.", "r²SCAN+U single point, 15 runs (spin-polarised): from 14 s (20 atoms, 4×4×4 k-mesh) to 25 min (60 atoms, 110 k-points, cell with vacuum) on 16 vCPUs (AMD EPYC), summing to 85 min.", "r²SCAN+U relaxation in a fixed cell, 7 runs (spin-polarised): from 24 s (20 atoms, 63 k-points, 6 steps) to 30 min (100 atoms, 25 k-points, cell with vacuum, 12 steps) on 16 vCPUs (AMD EPYC), summing to 51 min.", "r²SCAN+U single point with band energies, 2 runs (100 atoms, spin-polarised, cell with vacuum): 3.1 min (12 k-points, bands at 22 k-points) and 13 min (64 k-points, bands at 20 k-points) on 16 vCPUs (AMD EPYC).", "r²SCAN+U single point with band energies (20 atoms, 32 k-points, bands at 1 k-point, spin-polarised): 28 s on 4 vCPUs (AMD EPYC).", "HSE06 single point (20 atoms, 32 k-points, spin-polarised): 88 s on 16 vCPUs (AMD EPYC).", "PBEsol+U single point, 2 runs (20 atoms, 12 k-points, spin-polarised): 11 to 17 s each on 4 vCPUs (AMD EPYC).", "PBEsol+U search for the lowest filling of the orbitals (20 atoms, 12 k-points, spin-polarised, light settings): 43 s on 4 vCPUs (AMD EPYC).", "HSE06 single point, 2 runs (spin-polarised): 6.3 min (20 atoms, 32 k-points) and 3.3 h (60 atoms, 6 k-points, cell with vacuum) on 16 vCPUs (AMD EPYC).", "r²SCAN+U relaxation in a fixed cell (60 atoms, 25 k-points, spin-polarised, cell with vacuum, 4 steps): 42 min on 16 vCPUs (AMD EPYC).", "r²SCAN+U single point, 2 runs (spin-polarised, cell with vacuum): 29 min (60 atoms, 64 k-points) and 2.0 h (100 atoms, 9 k-points) on 32 vCPUs (AMD EPYC).", "r²SCAN+U single point, with its SCF unconverged (100 atoms, 9 k-points, spin-polarised, cell with vacuum): 25 min on 16 vCPUs (AMD EPYC).", "r²SCAN+U single point, with its SCF unconverged, 2 runs (100 atoms, 64 k-points, spin-polarised, cell with vacuum): 87 min to 4.4 h each on 32 vCPUs (Intel Xeon).", "r²SCAN+U single point, out of memory (100 atoms, 64 k-points, spin-polarised, cell with vacuum): 15 s on 32 vCPUs (AMD EPYC).", "Together these used 383 vCPU-hours."]}}